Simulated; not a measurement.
{"formula": "Rh5Ga2Al", "space_group": "Pbam", "property": "Bader charges", "method": {"name": "r²SCAN, with Bader's analysis of the density", "program": "our DFT code", "known_error": "In our tests on over 100 crystals, our DFT code's and VASP's mean charges of an element differed by 0.01 e in the median, and by about 0.3 e at most, in perchlorates, where our DFT code's match a calculation with all the electrons."}, "notes": ["Sites are numbered by element in the order of the structure's list, and are given only where an element's atoms differ by 0.05 e or more.", "A Bader charge is not an oxidation state: in a salt it's usually smaller, and in an alloy it also counts how the atoms share the space.", "Our own script averages the atoms' charges, and gives any maximum of the density on a bond between two like atoms of a non-metal or metalloid to those atoms.", "Electrons between the atoms, as in an electride, count as an atom's unless the density has a maximum there."], "values": {"mean_charges_e": {"Rh": -0.69, "Ga": 0.68, "Al": 2.09}, "charges_of_unlike_sites_e": {"Rh1": -0.7, "Rh2": -0.55, "Rh3": -0.83}, "mean_basin_volumes_Å3": {"Rh": 16.6, "Ga": 10.7, "Al": 4.9}}, "structure": {"cell": {"a": 5.222, "b": 10.087, "c": 4.138}, "sites": [["Rh", "2a", 0, 0, 0], ["Rh", "4g", 0.143, 0.2698, 0], ["Rh", "4h", 0.1658, 0.6135, 0.5], ["Ga", "4h", 0.1511, 0.8684, 0.5], ["Al", "2c", 0, 0.5, 0]], "relaxed_in": "r²SCAN", "starting_structure": "a calculated one from the Alexandria database"}, "ground_state": {"method": "r²SCAN", "program": "our DFT code", "energy_above_hull_meV_per_atom": 16, "magnetic_order": "none"}, "run_times": {"this_property": ["Our DFT code, r²SCAN single point with Bader charges (16 atoms, 400 k-points): 23 s on 16 vCPUs (AMD EPYC)."]}}